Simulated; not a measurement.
{"material": "perovskite BaTiO₃ with 1 Na for Ba and 1 Nb for Ti in 8 formula units, with its cations in a quasi-random order, stress-free", "wanted": "its permittivity, soft modes and gap, as a capacitor's dielectric", "series": ["perovskite ATiO₃ with 1 Na for A and 1 Nb for Ti in 8 formula units, with its cations in a quasi-random order, stress-free: A changes", "perovskite BaTiO₃ with 1 Na for Ba and 1 M for Ti in 8 formula units, with its cations in a quasi-random order, stress-free: M changes", "perovskite BaTiO₃ with 1 Na for Ba in 8 formula units, made neutral, with its cations in a quasi-random order, stress-free: what makes it neutral changes", "perovskite BaTiO₃ with 1 M for Ba and 1 Nb for Ti in 8 formula units, with its cations in a quasi-random order, stress-free: M changes", "perovskite BaTiO₃ with n times 1 Na for Ba and 1 Nb for Ti, with its cations in a quasi-random order, stress-free: the share changes"], "method": "Plane-wave PAW DFT in VASP 6.6.1 (a patched build, r10), at 0 K and without spin, in a neutral periodic cell, Ba₇NaTi₇NbO₂₄. It has a cutoff of 600 eV, mostly the GW potentials, a correction for Pulay stress, and 8 k-points, moved a quarter of a step off Γ. Its cations' order is the one in that cell whose pair correlations are nearest to a random alloy's. The learned potential PET-MAD searched for distortions from 34 shaken starts, and PBEsol relaxed its lowest 3 minima and went on from the lowest. Each functional relaxed the atoms and the lattice itself, and went on downhill wherever a vibration at Γ was unstable, alone or with a strain, whose stiffness was taken from the learned potential. So only distortions with this cell's period were tried. PBEsol then relaxed the cell again from the forms into which a field of 1 MV/cm, in any functional, had switched it while storing under a quarter of its work. The forms that the field gave in the LDA were also relaxed in their own functional. The other functionals relaxed PBEsol's lowest too, and each kept its own lowest. Force constants are by central differences: along all 117 directions in PBEsol, and along the soft and polar ones (14 in r²SCAN+rVV10 and 16 in the LDA) in the others, with PBEsol's between the rest. Optical permittivities and Born charges are by perturbation theory, which VASP doesn't have for meta-GGAs. So each permittivity that is labelled r²SCAN+rVV10 has that functional's structure and forces, but PBEsol's optical part and Born charges on that structure. For fields of 1 MV/cm, the atoms are relaxed at fixed strain under the field's forces on their zero-field Born charges, with the symmetry that the field leaves. Gaps are on a finer mesh through Γ. A hybrid's is for the r²SCAN+rVV10 structure, as PBEsol's gap there plus the hybrid's change from it on a coarse mesh. The dielectric-dependent hybrid is PBE0 with its share of exact exchange set to 1 over PBEsol's mean optical permittivity there. In r²SCAN+rVV10 the force on an atom of Na has a numerical ripple as it crosses the real-space grid. That was measured by sliding the whole crystal rigidly, at one k-point, and taken off the force constants, though some of it remains in the structure and in the values in a field. ", "definitions": "Permittivities are relative and at fixed strain, for one domain with classical ions at 0 K, and have no part from moving walls, hopping defects or carriers. a, b and c are the conventional axes of the ideal perovskite structure, as this cell deforms them. Where it shears them, values along a, b and c are along the three perpendicular directions that lie nearest to them. A mean is a third of the trace. A numerical range is for every force constant being 0.1 eV/Å² stiffer or softer, and a permittivity is given as over a value where a direction that carries a dipole is too flat to resolve. The permittivity between two fields is the change in electric displacement over the change in field, each applied to the relaxed cell. An axis's soft mode is the lowest transverse vibration that gives at least a tenth of the ions' permittivity along it, or else the one that gives most. Where several give about a tenth, a slight change in the forces can change which that is. A negative frequency is an imaginary one. A polar distortion is one that allows a polarisation which the ions on their ideal sites wouldn't, and may be only a dopant's off-centring. Shifts are from the nearest ideal sites, less the anions' mean shift. Their polarisation has no part from the electrons, and includes that of the atoms that move around a dopant or vacancy, which isn't ferroelectricity. Space groups hold within 0.012 Å, and coordinations are Hoppe's effective ones. A cell's framework is the bonds of the cations on Ti's sites, up to 1.3 times each one's mean length. The cell counts as its phase while it keeps most of the ideal framework's bonds, gains few others, and keeps roughly its shape, so it may be tilted, distorted, or rebuilt around a dopant.", "known_errors": ["Against measurements, where the first method is judged by marks that were set beforehand. In these checks alone, a cell with any polar distortion counts as having a 1/ε of 0, since none of the measured crystals is ferroelectric.", "1/ε of titanates and KTaO₃ at room temperature, in r²SCAN+rVV10, PBEsol and the LDA: 5 values are off by a mean 46%, 61% and 32%, or with signs −43%, −61% and −12% (mark 20%). That misses. Scored again afterwards, with each polar cell's own permittivity: 5 values are off by a mean 36%, 42% and 32%, or with signs −33%, −41% and −12%.", "1/ε of rutile, titanates and BaZrO₃ under 50 K, in r²SCAN+rVV10, PBEsol and the LDA: 6 values are off by a mean 32%, 49% and 31%, or with signs −27%, −49% and −2.7% (mark 20%). That misses.", "1/ε between undoped oxides or their axes, in r²SCAN+rVV10, PBEsol and the LDA: 20 changes are off by 23%, 24% and 26% of their mean size (mark 50%); the sign is right in 20, 20 and 20 of 20 (mark 80%). That passes. Scored again afterwards, with each polar cell's own permittivity: 20 changes are off by 24%, 26% and 26% of their mean size; the sign is right in 20, 19 and 20 of 20.", "1/ε with doping or alloying, in rutile, perovskites and MgO, where Al in rutile has only a sign, in r²SCAN+rVV10, PBEsol and the LDA: 7 changes are off by 132%, 122% and 136% of their mean size (mark 50%); the sign is right in 8, 5 and 7 of 10 (mark 80%). That misses. Scored again afterwards, with each polar cell's own permittivity: 7 changes are off by 62%, 72% and 63% of their mean size; the sign is right in 8, 6 and 7 of 10.", "Whether a crystal, alloy or strained film is ferroelectric when cold, in r²SCAN+rVV10, PBEsol and the LDA: it's right in 17, 15 and 17 of 19 (mark 80%). That passes.", "SrTiO₃'s permittivity between ±1 MV/cm at room temperature, from a fit that is probably extrapolated, and which of two directions in rutile a field lowers more, in r²SCAN+rVV10, PBEsol and the LDA: 1 value is off by 39%, 54% and 17%, or with signs 39%, 54% and 17% (mark 30%); the sign is right in 1, 1 and 1 of 1 (mark 100%). That misses.", "Undoped oxides' soft modes at room temperature, in r²SCAN+rVV10, PBEsol and the LDA: 11 values are off by a mean 17%, 27% and 15%, or with signs −14%, −27% and −9% (mark 15%). That misses.", "Undoped oxides' lattice constants at room temperature, in r²SCAN+rVV10, PBEsol and the LDA: 12 values are off by a mean 0.2%, 0.3% and 1.2%, or with signs −0.2%, −0.3% and −1.2% (mark 0.5%). That passes.", "Undoped oxides' optical permittivity, which for the first method is PBEsol's on its structure, in r²SCAN+rVV10, PBEsol and the LDA: 7 values are off by a mean 15%, 16% and 15%, or with signs 15%, 16% and 15% (mark 10%). That misses.", "Undoped oxides' gaps, mostly optical ones, in HSE06, the dielectric-dependent hybrid, r²SCAN+rVV10, PBEsol and the LDA: 18 values are off by a mean 8%, 6%, 29%, 42% and 40%, or with signs −2.6%, 3.0%, −29%, −42% and −40% (mark 10%); 11 changes are off by 38%, 20%, 38%, 48% and 43% of their mean size (mark 50%); the sign is right in 10, 11, 10, 9 and 10 of 11 (mark 80%). That passes.", "A ferroelectric cell's permittivity is that of one frozen domain. So a dopant or strain that makes it more polar can lower it here, and yet raise it at room temperature, by bringing the Curie point nearer. No such permittivity has a check against measurements.", "A finer k-mesh moved a soft mode's force constant by up to 0.1 eV/Å² in rutile, anatase and SrTiO₃, which is about 3% of a permittivity of 100, and 30% of one of 1,000. Equivalent axes can differ by as much. Four cases were repeated whole on finer meshes, which moved their gaps by under 1%.", "In the first 63 repeats in Quantum ESPRESSO, with other potentials, PBEsol's 1/ε differed by a median 3%. Soft crystals differed more: KTaO₃'s permittivity was about 330 here and 2,500 there, and BaO's 109 and 75.", "A doped cell is one arrangement, and not an average over them. So the arrangement, and the cell's shape, can decide the sign of a change, and of a trend with the share.", "The learned potential slightly favours polar forms. Of the first 135 cells that were searched again from another seed, two ended lower, by 1 and 4 meV per formula unit. "], "doubts": ["Some of these results are doubtful; see the notes after them."], "static_permittivity_along_a_b_c": {"r²SCAN+rVV10": [70.7, 70.7, 70.7], "PBEsol": [71.4, 71.4, 71.4], "LDA": [79.8, 79.8, 79.8]}, "mean_static_permittivity": {"r²SCAN+rVV10": 70.7, "PBEsol": 71.4, "LDA": 79.8}, "principal_static_permittivities": {"r²SCAN+rVV10": [50.3, 80.9, 80.9], "PBEsol": [50.5, 81.9, 81.9], "LDA": [54.9, 92.2, 92.2]}, "optical_permittivity_along_a_b_c": {"PBEsol on the r²SCAN+rVV10 structure": [5.89, 5.89, 5.89], "PBEsol": [5.94, 5.94, 5.94], "LDA": [6.14, 6.14, 6.14]}, "along c (the most polarisable axis in PBEsol)": {"static_permittivity's_numerical_range": {"r²SCAN+rVV10": [67.9, 73.9], "PBEsol": [68.7, 74.5], "LDA": [76.6, 83.5]}, "permittivity_between_fields_of_±1_MV_per_cm": {"r²SCAN+rVV10": 71.5, "PBEsol": 74.6, "LDA": 250}, "polarisation_gained_in_each_field_uC_per_cm2": {"r²SCAN+rVV10": [5.12, 7.36], "PBEsol": [5.12, 7.92], "LDA": [5.72, 38.31]}, "energy_stored_in_each_field_J_per_cm3": {"r²SCAN+rVV10": [2.26, 3.9], "PBEsol": [2.41, 4.28], "LDA": [2.68, 7.25]}}, "soft_mode_along_a_b_c_per_cm": {"r²SCAN+rVV10": [95, 95, 95], "PBEsol": [121, 121, 121], "LDA": [87, 87, 87]}, "its_share_of_the_ions'_permittivity": {"r²SCAN+rVV10": [0.15, 0.15, 0.15], "PBEsol": [0.18, 0.18, 0.18], "LDA": [0.11, 0.11, 0.11]}, "the_cell's_lowest_and_highest_optical_vibration_per_cm": {"PBEsol": [92, 798]}, "gap_eV": {"r²SCAN+rVV10": 2.52, "PBEsol": 2.12, "LDA": 2.0, "HSE06": 3.59, "dielectric-dependent hybrid": 3.63}, "dielectric-dependent_hybrid's_share_of_exact_exchange": 0.17, "space_group": {"r²SCAN+rVV10": "R3m, whose arrangement is itself polar", "PBEsol": "R3m, whose arrangement is itself polar", "LDA": "R3m, whose arrangement is itself polar"}, "a_b_c_A": {"r²SCAN+rVV10": [3.999, 3.999, 3.999], "PBEsol": [3.987, 3.987, 3.987], "LDA": [3.947, 3.947, 3.947]}, "angles_deg": {"r²SCAN+rVV10": [89.9, 90.1, 90.1], "PBEsol": [89.9, 90.1, 90.1], "LDA": [89.9, 90.1, 90.1]}, "volume_per_formula_unit_A3": {"r²SCAN+rVV10": 63.97, "PBEsol": 63.37, "LDA": 61.5}, "mean_polar_shift_of_Ti_along_a_b_c_A": {"r²SCAN+rVV10": [-0.1, 0.1, 0.1], "PBEsol": [-0.097, 0.097, 0.097], "LDA": [-0.078, 0.078, 0.078]}, "polarisation_of_the_ions'_shifts_by_formal_charges_uC_per_cm2": {"r²SCAN+rVV10": 21.5, "PBEsol": 21.1, "LDA": 17.6}, "mean_angle_at_the_anions_that_join_octahedra_deg": {"r²SCAN+rVV10": 172.6, "PBEsol": 172.8, "LDA": 173.9}, "what_explains_them_in_r²SCAN+rVV10": {"by_element": {"Ba": {"mean_bond_A": 2.825, "shortest_bond_A": 2.73, "coordination": 11.9, "largest_shift_A": 0.11, "mean_PBEsol_born_charge_along_a_b_c_e": [2.77, 2.77, 2.77]}, "Na": {"mean_bond_A": 2.75, "shortest_bond_A": 2.556, "coordination": 10.0, "largest_shift_A": 0.34, "mean_PBEsol_born_charge_along_a_b_c_e": [1.21, 1.21, 1.21]}, "Ti": {"mean_bond_A": 1.948, "shortest_bond_A": 1.837, "coordination": 5.1, "largest_shift_A": 0.2, "mean_PBEsol_born_charge_along_a_b_c_e": [6.25, 6.25, 6.25]}, "Nb": {"mean_bond_A": 1.993, "shortest_bond_A": 1.952, "coordination": 5.9, "largest_shift_A": 0.11, "mean_PBEsol_born_charge_along_a_b_c_e": [7.97, 7.97, 7.97]}, "O": {"largest_shift_A": 0.04, "mean_PBEsol_born_charge_along_a_b_c_e": [-3.01, -3.01, -3.01]}}, "framework's_bonds": {"ideal": 48, "lost": 0, "new": 0}, "valence_edge": {"over_the_mean_potential_at_the_oxygen_cores_eV": 122.14, "elements'_shares": {"O": 0.99}}, "conduction_edge": {"over_the_mean_potential_at_the_oxygen_cores_eV": 124.66, "elements'_shares": {"Ti": 0.69, "Nb": 0.21, "O": 0.09}}}, "changes": {"from": "perovskite BaTiO₃, stress-free", "1000 over the mean static permittivity": {"r²SCAN+rVV10": -6.4, "PBEsol": -3.9, "LDA": 1.3, "methods_agree_on_the_sign": "no"}, "the permittivity between fields of ±1 MV/cm along the most polarisable axis": {"r²SCAN+rVV10": 18.1, "PBEsol": 8.2, "LDA": -9.0, "methods_agree_on_the_sign": "no"}, "the gap, in eV": {"r²SCAN+rVV10": -0.23, "PBEsol": -0.2, "LDA": -0.13, "HSE06": -0.28, "dielectric-dependent hybrid": -0.25, "methods_agree_on_the_sign": "yes"}}, "r²SCAN+rVV10_structure": {"cell_A": [[7.999, -0.01, -0.01], [-0.01, 7.999, 0.01], [-0.01, 0.01, 7.999]], "fractional_positions": {"Ba": "0.9950 0.0050 0.9992; 0.9950 0.4995 0.9995; 0.9950 0.4992 0.5050; 0.5005 0.0050 0.9995; 0.5008 0.0050 0.5050; 0.5002 0.4998 0.9998; 0.5005 0.4995 0.5050", "Na": "0.9796 0.0204 0.5204", "Ti": "0.2364 0.2490 0.2636; 0.2386 0.2576 0.7576; 0.2364 0.7636 0.7490; 0.7424 0.2576 0.2614; 0.7440 0.2560 0.7560; 0.7510 0.7636 0.2636; 0.7424 0.7614 0.7576", "Nb": "0.2462 0.7538 0.2538", "O": "0.2519 0.2467 0.9922; 0.0073 0.2477 0.2472; 0.2537 0.9977 0.2463; 0.2528 0.2477 0.4927; 0.0059 0.2454 0.7454; 0.2528 0.9927 0.7477; 0.2516 0.7484 0.9981; 0.0023 0.7463 0.2463; 0.2516 0.4981 0.2484; 0.2537 0.7463 0.4977; 0.0073 0.7472 0.7477; 0.2519 0.4922 0.7467; 0.7540 0.2460 0.9922; 0.5078 0.2467 0.2481; 0.7523 0.9927 0.2472; 0.7546 0.2454 0.4941; 0.5078 0.2460 0.7460; 0.7546 0.9941 0.7454; 0.7533 0.7481 0.9922; 0.5019 0.7484 0.2484; 0.7533 0.4922 0.2481; 0.7523 0.7472 0.4927; 0.5078 0.7481 0.7467; 0.7540 0.4922 0.7460"}}, "notes_on_the_results": {"doubts": ["In the LDA a field of 1 MV/cm seems to switch the cell to another polarisation or form, which may even lie slightly lower, so the permittivity between the fields includes that jump, and may not be reversible.", "In r²SCAN+rVV10, PBEsol and the LDA the cell is polar, so its permittivity may be a frozen ferroelectric's, and far from that at room temperature."]}, "run_times": ["a search with the learned potential PET-MAD, 3 runs (20 to 40 atoms): 81 to 159 s each on 16 vCPUs (AMD EPYC, Intel Xeon).", "PBEsol relaxation in VASP, 5 runs (40 atoms): 400 to 1,089 s each on 32 vCPUs (AMD EPYC, Intel Xeon).", "PBEsol forces on displaced atoms in VASP, 11 runs (40 atoms): 1,308 to 2,249 s each on 32 vCPUs (AMD EPYC, Intel Xeon).", "r²SCAN+rVV10 relaxation in VASP, 3 runs (40 atoms): 1,008 to 1,949 s each on 32 vCPUs (AMD EPYC, Intel Xeon).", "PBEsol permittivity and Born charges by perturbation theory in VASP, 4 runs (40 atoms): 1,582 to 3,751 s each on 32 vCPUs (AMD EPYC, Intel Xeon).", "r²SCAN+rVV10 forces on displaced atoms in VASP, 8 runs (40 atoms): 749 to 2,572 s each on 32 vCPUs (AMD EPYC, Intel Xeon).", "r²SCAN+rVV10 forces on a crystal that slides across the grid in VASP, 4 runs (20 to 40 atoms): 368 to 2,127 s each on 16 vCPUs (AMD EPYC, Intel Xeon).", "r²SCAN+rVV10 relaxation under constant forces in VASP, 7 runs (40 atoms): 1,213 to 1,821 s each on 32 vCPUs (AMD EPYC, Intel Xeon).", "PBEsol relaxation under constant forces in VASP, 4 runs (40 atoms): 382 to 481 s each on 32 vCPUs (AMD EPYC, Intel Xeon).", "LDA relaxation in VASP, 3 runs (40 atoms): 595 to 921 s each on 32 vCPUs (AMD EPYC, Intel Xeon).", "LDA forces on displaced atoms in VASP, 4 runs (40 atoms): 551 to 2,533 s each on 32 vCPUs (AMD EPYC).", "LDA permittivity and Born charges by perturbation theory in VASP, 2 runs (40 atoms): 3,087 to 4,607 s each on 32 vCPUs (AMD EPYC).", "LDA relaxation under constant forces in VASP, 6 runs (40 atoms): 347 to 1,289 s each on 32 vCPUs (AMD EPYC, Intel Xeon).", "r²SCAN+rVV10 levels on a fine mesh in VASP (40 atoms): 1,257 s on 32 vCPUs (AMD EPYC).", "PBEsol levels on a fine mesh in VASP, 2 runs (40 atoms): 469 to 507 s each on 32 vCPUs (AMD EPYC, Intel Xeon).", "LDA levels on a fine mesh in VASP (40 atoms): 716 s on 32 vCPUs (AMD EPYC).", "HSE06 single point in VASP, 3 runs (20 to 40 atoms): 344 to 1,169 s each on 32 vCPUs (AMD EPYC).", "dielectric-dependent hybrid single point in VASP (40 atoms): 893 s on 32 vCPUs (AMD EPYC).", "PBEsol relaxation in VASP, 8 runs (20 atoms): 161 to 265 s each on 16 vCPUs (AMD EPYC, Intel Xeon).", "PBEsol forces on displaced atoms in VASP, 4 runs (20 atoms): 767 to 845 s each on 16 vCPUs (AMD EPYC).", "r²SCAN+rVV10 relaxation in VASP, 3 runs (20 atoms): 574 to 1,272 s each on 16 vCPUs (AMD EPYC).", "PBEsol permittivity and Born charges by perturbation theory in VASP, 2 runs (20 atoms): 672 to 1,120 s each on 16 vCPUs (AMD EPYC, Intel Xeon).", "r²SCAN+rVV10 forces on displaced atoms in VASP, 6 runs (20 atoms): 474 to 859 s each on 16 vCPUs (AMD EPYC).", "LDA relaxation in VASP, 2 runs (20 atoms): 174 to 279 s each on 16 vCPUs (AMD EPYC, Intel Xeon).", "LDA forces on displaced atoms in VASP, 2 runs (20 atoms): 485 to 547 s each on 16 vCPUs (AMD EPYC).", "PBEsol levels on a fine mesh in VASP, 2 runs (20 atoms): 190 to 291 s each on 16 vCPUs (AMD EPYC)."]}